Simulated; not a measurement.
{"formula": "TiV3S8", "space_group": "P6_3mc", "property": "plasma frequency and Fermi velocity", "method": {"name": "r²SCAN", "program": "The DFT code and BoltzTraP2 26.3.1", "known_error": "In our tests on 28 metals, its plasma frequencies missed the measured ones by 13% in the median and were mostly too high, most of all in the magnets Fe and FeSn, at 1.7 and 2.6 times the measured."}, "notes": ["BoltzTraP2 interpolated the bands from 120 irreducible k-points. The sums over the Fermi surface are at 300 K, without spin–orbit coupling. The plasma frequency is Drude's, unscreened. All electrons are taken to have one mean free path λ, which isn't calculated. Correlations that make electrons heavier are left out.", "These are the figures of the magnetic order that is given, and can change much with that order.", "The remaining notes are on the crystal's structure and ground state.", "r²SCAN can give a metal moments that are too large, or that the real one lacks, and can choose the wrong order."], "caution": "Some of these results are doubtful; see the notes after them.", "structure": {"cell": {"a": 6.759, "c": 11.143}, "sites": [["Ti", "2b", "1/3", "2/3", 0], ["V", "6c", 0.1798, 0.8202, 0.2496], ["S", "2a", 0, 0, 0.1438], ["S", "2b", "1/3", "2/3", 0.3819], ["S", "6c", 0.1676, 0.8324, 0.8584], ["S", "6c", 0.5015, 0.4985, 0.6187]], "relaxed_in": "r²SCAN", "starting_structure": "a calculated one from the Alexandria database"}, "values": {"plasma_frequency_eV": 0.62, "rms_fermi_velocity_1e5_m_per_s": 1.41, "resistivity_times_mean_free_path_1e-16_ohm_m2": 246, "lowest_plasma_frequency_eV": 0.47, "highest_plasma_frequency_eV": 0.85, "resistivity_times_mean_free_path_along_best_axis_1e-16_ohm_m2": 173, "resistivity_times_mean_free_path_along_worst_axis_1e-16_ohm_m2": 312, "spin_polarisation_of_current_percent": 91}, "ground_state": {"method": "r²SCAN", "program": "dft", "energy_above_hull_meV_per_atom": 83, "magnetic_order": "ferromagnetic", "kind_of_order_is_decided_in_this_method": false}, "notes_on_the_results": {"notes": ["The plasma frequency is 0.47 eV in the ab plane and 0.85 along c, with a root mean square of 0.62.", "The resistivity times λ is 312 × 10⁻¹⁶ Ω m² in the ab plane and 173 along c, with a harmonic mean of 246.", "The mean plasma frequency is 0.61 eV for the majority spin and 0.13 eV for the minority spin, which add in squares. In these sums the two spins have 0.13 and 0.01 states per eV and atom, with root-mean-square velocities of 1.41 and 1.53 × 10⁵ m/s. With one relaxation time, the current's spin polarisation is 91%, in favour of the majority spin.", "In this method it has few carriers, whose number rests on a slight overlap of the bands, so these figures are only rough.", "The remaining notes are on the crystal's structure and ground state.", "Started from a learned potential's guess instead, DFT relaxes the crystal into another form, with space group P6_3mc and 18.44 Å³ per atom, which is 13 meV per atom lower, and which the energy above the hull doesn't count.", "The magnetic order is undecided, since the lowest states are too close to rank with confidence.", "The ground state's bands, in r²SCAN, touch or overlap only slightly, and that functional can close a real gap."]}, "run_times": {"this_property": ["r²SCAN single point with band energies, 5 runs (24 atoms, 384 k-points, spin-polarised): from 76 s (bands at 24 k-points) to 4.1 min (bands at 320 k-points) on 16 vCPUs (Intel Xeon), summing to 13 min.", "BoltzTraP2, band interpolation and Boltzmann transport, 3 runs (24 atoms): from 4 s (16 bands, 56 irreducible k-points) to 5 s (15 bands, 24 irreducible k-points) on 4 vCPUs (Intel Xeon), summing to 13 s.", "Together these used 3.5 vCPU-hours."]}}